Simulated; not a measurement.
{"formula": "Ba2SrSb2", "space_group": "P2_1/c", "property": "surface energy and band edges", "of": {"face": "(0 0 1)", "termination": "2 Ba, with Sr at 1.25 Å beneath it as cut"}, "method": {"name": "r²SCAN+rVV10 on a slab", "program": "dft"}, "notes": ["The slab is bare and stoichiometric. A learned potential (PET-OMat) chose its cut and starting positions, from which r²SCAN+rVV10 relaxed it.", "The values leave out spin–orbit coupling.", "The remaining notes are on the crystal's structure and ground state.", "The gap in r²SCAN+rVV10 is typically 20 to 30% too narrow, by our tests."], "caution": "Some of these results are doubtful; see the notes after them.", "values": {"surface_energy_J_per_m2": null, "ionisation_energy_eV": null, "electron_affinity_eV": null}, "structure": {"cell": {"a": 11.081, "b": 8.969, "c": 8.807, "beta": 94.94}, "sites": [["Ba", "4e", 0.0759, 0.2302, 0.0233], ["Ba", "4e", 0.313, 0.6992, 0.976], ["Sr", "4e", 0.3785, 0.1093, 0.8341], ["Sb", "4e", 0.1241, 0.5616, 0.2409], ["Sb", "4e", 0.3712, 0.0634, 0.2027]], "relaxed_in": "r²SCAN+rVV10", "starting_structure": "a calculated one from the Alexandria database", "slab": {"atoms": 40, "thickness_A": 17.5, "surface_cell": {"a": 8.97, "b": 11.08, "gamma": 90.0}}}, "ground_state": {"method": "r²SCAN+rVV10", "program": "dft", "energy_above_hull_meV_per_atom": 50, "magnetic_order": "none"}, "notes_on_the_results": {"notes": ["More than 3.5 Å below the face, neighbouring atoms move 0.6 Å against each other as the slab relaxes, so it may no longer be a piece of this crystal. So its figures are unreliable, and none is given as a value.", "The cut breaks 8.0 Ba–Sb (3.49 to 3.85 Å) and 2.0 Sr–Sb (3.28 Å) bonds per nm², besides 6.0 Ba–Sr (4.02 to 4.21 Å) and 3.0 Ba–Ba (4.42 to 4.46 Å) contacts, for the two new faces together."], "on_the_method": {"known_error": "None applies, since it gives no value."}}, "run_times": {"this_property": ["The learned potential PET-OMat, first guess at the structure, which DFT may not use (20 atoms): 8 s on 4 vCPUs (Intel Xeon).", "The learned potential PET-OMat, screening and relaxations of candidate slabs, 4 runs (at most 128 atoms): from 46 s (1 face) to 6.9 min (14 faces) on 16 vCPUs (AMD EPYC), summing to 10 min.", "r²SCAN+rVV10 relaxation in a fixed cell, 7 runs (4 k-points, cell with vacuum): from 10 s (20 atoms, 4 steps) to 1.7 min (40 atoms, 16 steps) on 16 vCPUs, summing to 5.2 min.", "r²SCAN+rVV10 single point, 9 runs: from 10 s (20 atoms, 3×3×3 k-mesh) to 41 s (60 atoms, 6 k-points, cell with vacuum) on 16 vCPUs (AMD EPYC), summing to 2.8 min.", "r²SCAN+rVV10 single point, 4 runs (20 atoms): from 23 s to 27 s (both of those: 4 k-points, cell with vacuum) on 4 vCPUs (AMD EPYC), summing to 97 s.", "r²SCAN+rVV10 single point with band energies, 4 runs: from 10 s (20 atoms, 3×3×3 k-mesh, bands at 1 k-point) to 2.8 min (60 atoms, 6 k-points, bands at 17 k-points, cell with vacuum) on 16 vCPUs (AMD EPYC), summing to 4.7 min.", "r²SCAN+rVV10 single point with band energies (20 atoms, 12 k-points, bands at 1 k-point): 22 s on 4 vCPUs (AMD EPYC).", "HSE06 single point with band energies (20 atoms, 12 k-points, bands at 1 k-point): 27 s on 32 vCPUs (AMD EPYC).", "HSE06 single point, 3 runs (4 k-points, cell with vacuum): from 28 s (20 atoms) to 98 s (40 atoms) on 16 vCPUs (AMD EPYC), summing to 2.8 min.", "Together these used 7.2 vCPU-hours.", "These runs were for 4 cuts of its faces together."]}}